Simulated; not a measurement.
{"formula": "GdTiO3Cl", "space_group": "C2/m", "property": "orbital make-up of the electronic states", "method": {"name": "r²SCAN, with Löwdin's projections of the states", "program": "our DFT code", "known_error": "In our tests on 61 crystals, our DFT code and VASP agreed within 0.05 eV on a centre and 1 point on a share nine times in ten, but another choice of orbitals often changes a share by 10 to 60% of itself, and typically moves a centre by 0.1 eV, or by 0.3 for an early metal's d and 0.7 for a metal's p."}, "notes": ["Our DFT code projects the states on free atoms' orbitals, made orthogonal by Löwdin's method, and our own script averages over energy, so counts and shares are approximate.", "A shell's centre is the mean energy of the middle 80% of its filled states, over all its element's atoms, and its marks are the means around their 10% and 90% points. Its count includes its share of the bonds, so a formally empty shell has one too.", "What a shell has below the lowest energy that is counted, as in the 2s bands of N, O and F, is left out, so its count can be short.", "r²SCAN puts Gd's filled 4f states about 3 eV too high, and its empty ones too low.", "Energies are from the valence-band top, and states are counted down to −12 eV. A shell may have gaps between its marks, so its centre is a mean and needn't be a level. Weight in a distant band can pull a mark far out, and the centre too.", "The shares of the highest filled and the lowest empty state are means over any states that are degenerate with them. Those within 0.3 eV can differ, since a flatter band nearby can outweigh that state.", "The rest of the states lies in shells that aren't named, such as most elements' outer s, or in no orbital, as between the atoms. Most metals' empty p shells aren't projected on, so their neighbours' counts and shares take in part of that weight.", "The d shell of Gd is wide enough to take in part of the neighbours' states, so its weight in the filled states can be too high.", "These states are calculated without spin–orbit coupling, which would split Gd 4f.", "The remaining notes are on the crystal's structure and ground state.", "In a wide-gap oxide of Ti, V, Nb, Ta, Mo or W, the gap in r²SCAN is typically 0 to 15% below the measured edge of absorption, by our tests.", "r²SCAN can choose the wrong magnetic order, or give one to a crystal that really has none."], "caution": "The crystal's structure or ground state is in some doubt; see the notes after the results.", "values": {"filled_shells": {"Gd 5d": {"electrons_per_atom": 1.2, "centre_eV": -2.28, "lower_mark_eV": -3.5, "upper_mark_eV": -0.7}, "Gd 4f": {"electrons_per_atom": 7.1, "centre_eV": -2.15, "lower_mark_eV": -2.6, "upper_mark_eV": -1.5}, "Ti 3d": {"electrons_per_atom": 1.9, "centre_eV": -2.7, "lower_mark_eV": -3.7, "upper_mark_eV": -1.0}, "O 2p": {"electrons_per_atom": 4.9, "centre_eV": -1.8, "lower_mark_eV": -3.5, "upper_mark_eV": -0.3}, "Cl 3p": {"electrons_per_atom": 5.5, "centre_eV": -1.66, "lower_mark_eV": -2.9, "upper_mark_eV": -0.6}}, "shares_within_0.3_eV_of_the_valence_band_top_percent": {"O 2p": 82, "Cl 3p": 9, "Gd 4f": 4, "Gd 5d": 2, "Ti 3d": 1, "the rest": 2}, "shares_within_0.3_eV_of_the_conduction_band_bottom_percent": {"Ti 3d": 87, "O 2p": 9, "Gd 4f": 1, "Gd 5d": 1, "the rest": 2}, "shares_of_the_highest_filled_state_percent": {"O 2p": 71, "Cl 3p": 23, "Gd 4f": 3, "Gd 5d": 1, "the rest": 1}, "shares_of_the_lowest_empty_state_percent": {"Ti 3d": 87, "O 2p": 8, "Gd 5d": 3, "Gd 4f": 1}}, "structure": {"cell": {"a": 9.748, "b": 3.916, "c": 10.017, "beta": 106.73}, "sites": [["Gd", "4i", 0.2207, 0, 0.2048], ["Ti", "4i", 0.3799, 0, 0.5671], ["O", "4i", 0.1678, 0, 0.4378], ["O", "4i", 0.35, 0, 0.7428], ["O", "4i", 0.4228, 0, 0.3781], ["Cl", "4i", 0.1121, 0, 0.9033]], "relaxed_in": "r²SCAN", "starting_structure": "a calculated one from the Materials Project"}, "ground_state": {"method": "r²SCAN", "program": "our DFT code", "energy_above_hull_meV_per_atom": 0, "magnetic_order": "antiferromagnetic", "kind_of_order_is_decided_in_this_method": false}, "notes_on_the_results": {"notes": ["The remaining notes are on the crystal's structure and ground state.", "The magnetic order is undecided, since the lowest states are too close to rank with confidence.", "The gap depends on the order: in r²SCAN and on the same k-points, another state, with a net moment of 7.0 μB per formula unit, has a gap that is 0.07 eV narrower."]}, "run_times": {"this_property": ["Our DFT code, r²SCAN single point with density of states (24 atoms, 60 k-points, 528-point k-mesh for the density of states, spin-polarised): 3.3 min on 16 vCPUs (Intel Xeon)."]}}